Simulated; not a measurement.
{"material": "amorphous Al₈₅Si₁₀Ta₅ oxide", "family": "amorphous high-κ oxides", "design": {"base": "Al", "second": "Ta", "second_percent": 5, "third": "Si", "third_percent": 10, "fourth": null, "fourth_percent": 0, "nitrogen": 0}, "nominal_atomic_percent": {"Al": 32.69, "O": 61.54, "Si": 3.85, "Ta": 1.92}, "method": "One cell of this glass, which learned potentials quenched from the melt and DFT then relaxed. One cell's values scatter about the glass's. Springs kept the hot anions from pairing. So fast a quench leaves more disorder than a real glass has, and the composition may really crystallise or unmix. VASP then calculated the cells in r²SCAN+rVV10 at one k-point, without spin. A cell counts as relaxed if no force is over 0.15 eV/Å. A learned potential proposes how the ions follow a strain or a field, and directions in which it slides are pinned. That can leave one cell's modulus a fifth too high. The moduli are Voigt's averages, an upper bound. Neighbours are counted within 1.32 times the cation's usual distance to its three nearest anions, and their means are over the cations. The mean bond length averages each kind of bond's median. The formation energy is from the elements' crystals and molecules, whose runs had their own cutoff and k-meshes, with no correction. The electrons' responses are plain r²SCAN's. The spectrum is of independent electrons on a finer mesh, with the empty bands raised by HSE06's shift. Tauc's line is fitted where α is 30,000 to 200,000 per cm, and no gap is given where it ends well below the cells' lowest transitions. The index is at 633 nm, from ε∞ in a finite field, with that spectrum's dispersion.", "check_against_measurements": {"summary": "Against measurements on dense films and bulk glasses of oxides and oxynitrides, this method's mean error, and its root-mean-square error in a change, were: density 1% low and 5% (45 cases); Young's modulus 18% low and 21% (29 cases); index 1% high and 3% (34 cases); dielectric constant κ 3% low and 37% (76 cases); Tauc gap 13% low and 23% (31 cases, and 1 with no value). Over amorphous materials of all sorts, they were 1% high and 2% for 50 bond lengths, and 1% high and 13% for 53 coordination numbers. No formation energy or thermal conductivity was compared.", "properties": {"density": {"bar": "met", "least_change_taken_as_resolved": "12%"}, "Young's modulus": {"bar": "missed, with an error in a change of 21% (23% among films), against a bar of 11% and 64% for predicting no change", "least_change_taken_as_resolved": "26%"}, "refractive index": {"bar": "missed, with an error in a change of 4.1% among films, against a bar of 3.5% and 19% for predicting no change", "least_change_taken_as_resolved": "7%"}, "dielectric constant κ": {"bar": "missed, with an error in a change of 37% (45% among films), against a bar of 15% and 90% for predicting no change", "least_change_taken_as_resolved": "57%"}, "Tauc gap": {"bar": "missed, with an error in a change of 23%, against a bar of 9% and 39% for predicting no change", "least_change_taken_as_resolved": "26%"}, "mean bond length": {"bar": "missed, with an error in a change of 2.7% among films, against a bar of 2% and 22% for predicting no change", "least_change_taken_as_resolved": "4%"}, "mean coordination number": {"bar": "missed, with an error in a change of 13% (15% among films), against a bar of 10% and 69% for predicting no change", "least_change_taken_as_resolved": "17%"}}}, "atoms_in_the_cell": {"Al": 34, "O": 64, "Si": 4, "Ta": 2}, "density_g_per_cm3": 3.454, "youngs_modulus_gpa": 136.307, "mean_coordination": 4.425, "mean_bond_length_angstrom": 1.792, "formation_energy_ev_per_atom": -3.172, "bulk_modulus_gpa": 109.822, "shear_modulus_gpa": 52.704, "failures": [], "structure_from_the_learned_potential": {"cubic_cell_side_angstrom": 10.514, "positions_angstrom": {"Al": [[3.383, 1.114, 8.725], [5.648, 2.882, 10.12], [8.187, 4.805, 9.598], [9.815, 0.936, 1.612], [7.439, 3.376, 5.096], [7.489, 7.897, 9.53], [9.043, 6.663, 6.925], [1.776, 0.392, 3.287], [2.972, 2.121, 0.711], [8.731, 0.69, 6.324], [0.016, 8.603, 2.261], [2.061, 6.784, 6.763], [6.562, 9.134, 6.852], [1.984, 6.964, 0.896], [5.419, 1.129, 6.321], [2.837, 5.185, 3.904], [9.802, 3.317, 7.051], [9.725, 5.574, 1.929], [3.958, 9.754, 1.529], [0.011, 5.622, 4.825], [1.379, 9.927, 10.408], [1.027, 3.202, 2.878], [4.256, 7.729, 9.475], [3.278, 9.222, 6.898], [8.653, 1.692, 9.194], [8.455, 8.438, 4.731], [0.734, 9.444, 5.211], [2.232, 1.514, 6.317], [4.089, 5.201, 1.075], [5.794, 0.056, 9.422], [5.11, 8.625, 4.307], [4.309, 2.861, 4.494], [6.169, 5.617, 8.172], [0.176, 3.37, 10.419]], "O": [[0.387, 1.547, 2.869], [5.118, 6.933, 4.465], [2.547, 5.206, 7.356], [5.811, 0.062, 1.763], [8.73, 2.462, 5.915], [5.19, 5.708, 6.807], [3.283, 7.845, 7.987], [1.033, 9.296, 3.468], [4.976, 2.343, 2.988], [5.841, 7.092, 9.066], [4.027, 3.586, 0.387], [2.373, 8.785, 0.906], [4.62, 9.344, 10.269], [7.752, 2.842, 3.483], [4.539, 1.427, 10.152], [2.462, 3.375, 3.866], [5.906, 2.657, 5.591], [7.9, 9.041, 0.334], [4.386, 4.629, 4.597], [2.791, 5.715, 2.218], [3.977, 9.22, 3.188], [3.559, 6.527, 0.032], [1.462, 3.162, 1.164], [7.689, 7.898, 6.317], [9.727, 1.85, 0.127], [9.773, 4.921, 6.267], [0.392, 7.003, 7.423], [2.009, 8.466, 5.931], [1.459, 0.579, 5.049], [2.492, 0.181, 7.46], [2.918, 0.776, 1.961], [3.816, 1.481, 5.486], [6.856, 2.971, 0.901], [7.044, 5.06, 5.082], [2.113, 0.993, 10.01], [6.778, 9.315, 8.57], [8.928, 8.652, 2.95], [0.385, 6.937, 1.935], [6.357, 4.232, 9.242], [7.937, 5.686, 7.997], [8.214, 0.609, 2.194], [6.251, 7.703, 1.844], [9.507, 9.825, 5.46], [4.892, 9.233, 6.042], [1.063, 2.904, 6.716], [0.773, 9.195, 8.989], [9.043, 3.41, 8.715], [9.078, 7.728, 8.734], [4.911, 0.543, 7.909], [0.886, 6.794, 10.013], [10.504, 4.609, 3.288], [3.215, 2.653, 7.844], [5.679, 5.235, 1.711], [8.164, 5.948, 2.552], [9.664, 7.136, 5.058], [7.634, 6.288, 0.085], [0.05, 9.953, 1.093], [6.829, 9.11, 4.078], [1.74, 5.986, 5.019], [1.163, 3.816, 9.114], [6.948, 1.432, 9.46], [7.009, 0.259, 6.263], [9.451, 0.965, 7.859], [9.554, 4.617, 0.439]], "Si": [[5.552, 5.629, 5.259], [0.191, 7.711, 8.909], [2.055, 3.797, 7.818], [6.909, 6.222, 1.593]], "Ta": [[6.66, 1.921, 2.343], [7.271, 9.3, 2.046]]}}, "structure_relaxed_by_dft": {"cubic_cell_side_angstrom": 10.512, "positions_angstrom": {"Al": [[3.39, 1.11, 8.723], [5.649, 2.877, 10.12], [8.183, 4.791, 9.596], [9.813, 0.936, 1.613], [7.455, 3.385, 5.09], [7.488, 7.893, 9.532], [9.038, 6.658, 6.92], [1.782, 0.389, 3.286], [2.974, 2.123, 0.709], [8.731, 0.687, 6.328], [0.012, 8.603, 2.262], [2.058, 6.782, 6.753], [6.559, 9.136, 6.863], [1.986, 6.965, 0.895], [5.429, 1.145, 6.32], [2.833, 5.182, 3.903], [9.802, 3.324, 7.05], [9.72, 5.575, 1.923], [3.961, 9.76, 1.528], [0.005, 5.621, 4.819], [1.381, 9.926, 10.408], [1.026, 3.201, 2.877], [4.26, 7.73, 9.469], [3.277, 9.213, 6.895], [8.657, 1.681, 9.2], [8.45, 8.44, 4.731], [0.733, 9.441, 5.209], [2.232, 1.513, 6.318], [4.079, 5.201, 1.072], [5.798, 0.061, 9.429], [5.101, 8.631, 4.314], [4.305, 2.86, 4.485], [6.169, 5.614, 8.167], [0.179, 3.369, 10.42]], "O": [[0.389, 1.545, 2.87], [5.105, 6.939, 4.473], [2.543, 5.207, 7.349], [5.806, 0.072, 1.755], [8.733, 2.456, 5.921], [5.181, 5.694, 6.807], [3.286, 7.837, 7.982], [1.031, 9.294, 3.468], [4.975, 2.343, 2.979], [5.844, 7.092, 9.062], [4.023, 3.587, 0.385], [2.376, 8.785, 0.91], [4.618, 9.346, 10.262], [7.777, 2.857, 3.476], [4.539, 1.426, 10.152], [2.462, 3.371, 3.864], [5.921, 2.655, 5.568], [7.915, 9.019, 0.344], [4.382, 4.627, 4.592], [2.78, 5.715, 2.216], [3.973, 9.24, 3.195], [3.564, 6.531, 0.031], [1.464, 3.164, 1.162], [7.684, 7.899, 6.317], [9.73, 1.855, 0.131], [9.771, 4.918, 6.261], [0.39, 6.999, 7.415], [2.009, 8.461, 5.927], [1.47, 0.572, 5.049], [2.502, 0.176, 7.461], [2.915, 0.78, 1.957], [3.822, 1.493, 5.499], [6.857, 3.003, 0.905], [7.043, 5.068, 5.079], [2.114, 0.991, 10.009], [6.777, 9.315, 8.58], [8.925, 8.658, 2.954], [0.378, 6.94, 1.925], [6.35, 4.219, 9.226], [7.936, 5.679, 7.994], [8.213, 0.613, 2.196], [6.243, 7.702, 1.837], [9.505, 9.828, 5.452], [4.892, 9.223, 6.05], [1.06, 2.899, 6.712], [0.776, 9.187, 8.993], [9.031, 3.398, 8.706], [9.075, 7.716, 8.735], [4.928, 0.559, 7.908], [0.895, 6.78, 10.008], [10.504, 4.611, 3.283], [3.207, 2.651, 7.849], [5.664, 5.237, 1.722], [8.159, 5.946, 2.552], [9.661, 7.138, 5.053], [7.623, 6.274, 0.081], [0.054, 9.954, 1.096], [6.821, 9.1, 4.076], [1.737, 5.981, 5.017], [1.14, 3.822, 9.101], [6.955, 1.43, 9.492], [7.009, 0.259, 6.26], [9.444, 0.935, 7.87], [9.548, 4.611, 0.437]], "Si": [[5.544, 5.628, 5.257], [0.191, 7.701, 8.906], [2.05, 3.798, 7.815], [6.901, 6.218, 1.592]], "Ta": [[6.667, 1.936, 2.342], [7.266, 9.302, 2.05]]}}, "run_times": ["melt and quench on the learned potential PET-MAD-S 1.6 (with VASP's single points, to correct its pressure), 6 runs (99 to 104 atoms): 5,189 to 5,403 s each on 4 vCPUs (AMD EPYC).", "r²SCAN+rVV10 relaxation in VASP, 6 runs (99 to 104 atoms): 254 to 345 s each on 16 vCPUs (AMD EPYC).", "r²SCAN response to a field in VASP, 4 runs (99 to 101 atoms): 646 to 977 s each on 16 vCPUs (AMD EPYC).", "r²SCAN+rVV10 force constants in VASP, 4 runs (99 to 101 atoms): 448 to 662 s each on 16 vCPUs (AMD EPYC, Intel Xeon).", "r²SCAN+rVV10 elastic constants in VASP, 6 runs (99 to 104 atoms): 568 to 913 s each on 16 vCPUs (AMD EPYC, Intel Xeon).", "HSE06 levels in VASP, 4 runs (99 to 101 atoms): 124 to 155 s each on 16 vCPUs (AMD EPYC, Intel Xeon).", "r²SCAN optical spectrum in VASP, 4 runs (99 to 101 atoms): 341 to 500 s each on 16 vCPUs (AMD EPYC)."]}